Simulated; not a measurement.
{"formula": "ZrMoGe", "space_group": "Pnma", "property": "Raman spectrum", "method": {"name": "harmonic modes at Γ, from force constants by perturbation theory in r²SCAN", "program": "The DFT code, with our own scripts for the modes and their symmetries", "known_error": "In our tests on 8 metals, half of 23 measured Raman lines were met within 2.1%, but three were 13 to 15% off."}, "notes": ["Only a few kinds of bond are examined in naming a mode's motion, so it may also stretch others.", "The lines' areas aren't calculated.", "The k-points can move a metal's low modes far: in our tests a denser mesh raised one by half in one metal, and made a large imaginary one real in another."], "caution": "Some of these results are doubtful; see the notes after them.", "values": {"lines_allowed_by_symmetry": 18, "strongest_line_cm-1": null, "strongest_line_percent_of_area": null, "strongest_line_efficiency_1e-9_per_cm_per_sr": null, "total_efficiency_1e-9_per_cm_per_sr": null, "lines": [{"frequency_cm-1": 106, "symmetry": "Ag", "kinetic_energy_and_motion": "Zr 46%, Ge 45%"}, {"frequency_cm-1": 118, "symmetry": "B1g", "kinetic_energy_and_motion": "Zr 49%, Ge 38%"}, {"frequency_cm-1": 119, "symmetry": "Ag", "kinetic_energy_and_motion": "Zr 36%, Ge 35%, Mo 29%"}, {"frequency_cm-1": 151, "symmetry": "B3g", "kinetic_energy_and_motion": "Mo 58%, Ge 42%"}, {"frequency_cm-1": 155, "symmetry": "B2g", "kinetic_energy_and_motion": "Zr 74%, Ge 24%"}, {"frequency_cm-1": 169, "symmetry": "B2g", "kinetic_energy_and_motion": "Ge 48%, Mo 28%, Zr 24%"}, {"frequency_cm-1": 180, "symmetry": "B3g", "kinetic_energy_and_motion": "Zr 99%"}, {"frequency_cm-1": 183, "symmetry": "Ag", "kinetic_energy_and_motion": "Zr 57%, Mo 31%"}, {"frequency_cm-1": 184, "symmetry": "B2g", "kinetic_energy_and_motion": "Zr 66%, Mo 27%"}, {"frequency_cm-1": 186, "symmetry": "B1g", "kinetic_energy_and_motion": "Mo 72%, Zr 27%"}, {"frequency_cm-1": 196, "symmetry": "Ag", "kinetic_energy_and_motion": "Mo 64%, Zr 28%"}, {"frequency_cm-1": 213, "symmetry": "B2g", "kinetic_energy_and_motion": "Mo 59%, Ge 22%, Zr 19%; stretches Mo–Ge"}, {"frequency_cm-1": 242, "symmetry": "B2g", "kinetic_energy_and_motion": "Mo 65%, Ge 33%; stretches Mo–Ge"}, {"frequency_cm-1": 244, "symmetry": "B3g", "kinetic_energy_and_motion": "Ge 58%, Mo 41%; stretches Mo–Ge"}, {"frequency_cm-1": 250, "symmetry": "B1g", "kinetic_energy_and_motion": "Ge 60%, Zr 24%, Mo 16%; stretches Mo–Ge"}, {"frequency_cm-1": 254, "symmetry": "Ag", "kinetic_energy_and_motion": "Ge 51%, Zr 31%, Mo 18%"}, {"frequency_cm-1": 258, "symmetry": "B2g", "kinetic_energy_and_motion": "Ge 65%, Mo 19%, Zr 16%; stretches Mo–Ge"}, {"frequency_cm-1": 297, "symmetry": "Ag", "kinetic_energy_and_motion": "Mo 49%, Ge 49%; stretches Mo–Ge"}], "optical_modes_by_where_symmetry_allows_them": {"Raman": "6Ag + 3B1g + 6B2g + 3B3g", "infrared": "5B1u + 2B2u + 5B3u", "neither Raman nor infrared": "3Au"}}, "structure": {"cell": {"a": 7.028, "b": 3.574, "c": 8.343}, "sites": [["Zr", "4c", 0.0485, 0.25, 0.1676], ["Mo", "4c", 0.1277, 0.25, 0.5598], ["Ge", "4c", 0.2509, 0.25, 0.8615]], "relaxed_in": "r²SCAN", "starting_structure": "a calculated one from the Materials Project"}, "ground_state": {"method": "r²SCAN", "program": "dft", "energy_above_hull_meV_per_atom": 0, "magnetic_order": "none"}, "notes_on_the_results": {"notes": ["In r²SCAN the crystal has no gap, so any laser would be in resonance.", "A separate calculation of its harmonic spectrum, by frozen waves, found no imaginary mode at its own wavevectors."]}, "run_times": {"this_property": ["r²SCAN DFPT Γ-point phonons with their ground state (12 atoms, 400 k-points): 13 min on 16 vCPUs (AMD EPYC)."]}}